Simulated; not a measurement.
{"formula": "MnPtHfO6", "space_group": "P4_2nm", "property": "altermagnetism and spin splitting", "method": {"name": "r²SCAN+U (U = 1.7 eV on Mn)", "program": "dft", "known_error": "Its classing of a given order agreed with a second analysis for all 137 antiferromagnets in our tests, so it is as sure as the calculated order and structure."}, "notes": ["These values belong to the calculated collinear order, which may well not be the real one, and another order would have others.", "In the calculated order, spins are opposed in half of the Mn–Mn pairs at 4.62 Å and in half at 5.64 Å. The real crystal's pattern can be another.", "The values leave out spin–orbit coupling.", "The remaining notes are on the crystal's structure and ground state.", "In our tests on oxides, the gap in r²SCAN with a U missed measured ones by 0.5 eV on average, and was about as often too wide as too narrow.", "r²SCAN+U can choose the wrong magnetic order, or give one to a crystal that really has none."], "structure": {"cell": {"a": 4.623, "c": 9.202}, "sites": [["Mn", "2a", 0, 0, 0], ["Pt", "2a", 0, 0, 0.3369], ["Hf", "2a", 0, 0, 0.6658], ["O", "4c", 0.1834, 0.1834, 0.1615], ["O", "4c", 0.1935, 0.1935, 0.8425], ["O", "4c", 0.208, 0.208, 0.5011]], "relaxed_in": "r²SCAN+U (U = 1.7 eV on Mn)", "starting_structure": "a calculated one from the Alexandria database"}, "values": {"is_altermagnet": false, "largest_spin_moment_within_a_sphere_μB": 2.63, "best_other_order_less_best_altermagnet_meV_per_magnetic_atom": -5.1}, "ground_state": {"method": "r²SCAN+U", "program": "dft", "energy_above_hull_meV_per_atom": 67, "magnetic_order": "antiferromagnetic"}, "notes_on_the_results": {"notes": ["It isn't an altermagnet, since a translation takes one spin's atoms to the other's, which makes the two spins' bands the same at every k-point. Of the orders that were searched, the best altermagnet lies 5.1 meV per Mn higher."]}}